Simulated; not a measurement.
{"formula": "Sc3Zr3FeSb2", "space_group": "P-62m", "property": "Mössbauer parameters", "of": {"nucleus": "121Sb"}, "method": {"name": "r²SCAN", "program": "dft", "known_error": "In our tests its isomer shifts missed 16 measured ones by 0.5 mm/s on average, and its quadrupole couplings missed 83 measured ones of various elements, three of them Sb's, by 10% in the median."}, "notes": ["The parameters are for atoms at rest. Velocities are for the γ ray of 37.13 keV. The coupling is eQVzz, for the ground level's tabulated quadrupole moment Q of −543 mb (Stone, IAEA, INDC(NDS)-0833, 2021).", "The hyperfine field rests on the calculated magnetic order, leaves out its orbital and dipolar parts, and isn't given as a value. At Sb in Pd₂MnSb it was 15% too large (Phys. Rev. C 13, OSTI 7362589).", "The isomer shift is against InSb, from the density at the nucleus by a straight line that is fitted to the measured shifts of 16 sites. In our tests that line put InSb itself at +0.47 mm/s, and not at zero. How well it ranks similar crystals hasn't been tested.", "Spin–orbit coupling is left out, which can move the gradients at and beside Sb. In our tests it moved some heavy elements' by next to nothing, and Bi's in Bi₂Se₃ by over half.", "The gradients are those of the magnetic state, whose order, uneven filling of the orbitals or slight distortion can give a site a gradient or an asymmetry that the structure's symmetry forbids.", "The remaining notes are on the crystal's structure and ground state.", "r²SCAN puts the magnetic metals Cr, Fe and Co too low in energy beside many of their compounds, so one that has been made can seem unstable, most of all where that element is among its competing phases.", "r²SCAN can give a metal moments that are too large, or that the real one lacks, and can choose the wrong order."], "values": {"sites": {"Sb": {"isomer_shift_mm_per_s": 2.14, "quadrupole_coupling_mm_per_s": -0.17, "Vzz_1e21_V_per_m2": 0.39, "asymmetry": 0, "Vzz_axis": "along c", "contact_hyperfine_field_T": null}}}, "structure": {"cell": {"a": 7.676, "c": 3.788}, "sites": [["Sc", "3f", 0.2422, 0, 0], ["Zr", "3g", 0.6054, 0, 0.5], ["Fe", "1b", 0, 0, 0.5], ["Sb", "2c", "1/3", "2/3", 0]], "relaxed_in": "r²SCAN", "starting_structure": "a calculated one from the Open Quantum Materials Database"}, "ground_state": {"method": "r²SCAN", "program": "dft", "energy_above_hull_meV_per_atom": 73, "magnetic_order": "ferromagnetic"}, "notes_on_the_results": {"notes": ["At Sb the calculation gives a contact hyperfine field of −0.4 T, counted as positive along the crystal's net spin moment.", "By Löwdin's projections, Sb's valence shell holds 1.50 s and 3.88 p electrons, of which the p orbital along the axis of Vzz holds 1.27 electrons, and the two across it 1.31 each on average. These counts move charge from anions to cations, so they compare only between sites with like neighbours, and to about 0.03 electron. In our tests an imbalance of under 0.2 electron followed the gradient poorly. In a few test crystals an s electron was worth about −19 mm/s of shift, and a p electron +1."]}, "run_times": {"this_property": ["r²SCAN single point with electric field gradients, 2 runs (9 atoms, spin-polarised): 71 s (2,662 k-points) and 80 s (1,377 k-points) on 16 vCPUs.", "r²SCAN single point (9 atoms, 637 k-points, spin-polarised): 4.9 min on 4 vCPUs (Intel Xeon).", "Together these used 60 vCPU-minutes."]}}